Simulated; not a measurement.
{"series": "Adatoms on Ta(110) with Co in a quarter of its top layer", "what_changes": "the adatom", "about": "These values are gathered from the members' own records, and the series may have further members that aren't given here. A pair of members is compared in the methods that have both. The methods disagree on it if two put it in opposite orders, each by more than any stated margin, and it's otherwise too close to tell if one is within that margin. Signs are counted likewise. A percentage is null where the mean size is within the margin. Agreement between methods doesn't show that they're right.", "quantities": [{"quantity": "barrier for hopping, in the easiest direction, in eV", "methods_and_checks": ["Plane-wave PAW in the DFT code. Sites and paths were searched on a learned potential that was corrected to each member's first method, and were converged in every semilocal one, while any hybrid's values are single points. A barrier for hopping is the highest saddle on the lowest route that was found from the adatom's lowest site to a copy of it, less that site's energy. On flat faces, mostly of metals, r²SCAN+rVV10's barriers have a median error of 26% against 87 measurements, which misses our mark of 20%. No strained, capped, alloyed or partly covered metal was among them."], "members": [{"member": "Co", "note": "Its own record lists a doubt.", "PBEsol": 1.399, "r²SCAN+rVV10": 0.975, "RPBE": 1.019}, {"member": "Cu", "note": "Its own record lists a doubt.", "PBEsol": 0.662, "r²SCAN+rVV10": 0.572, "RPBE": 0.475}, {"member": "Mo", "note": "Its own record lists a doubt, and the adatom is only metastable on the surface.", "PBEsol": 1.892, "r²SCAN+rVV10": 1.647, "RPBE": 1.644}], "agreement": {"margin": 0.02, "all methods": {"on_each_member's_sign": {"agree": 3, "disagree": 0}, "on_each_pair's_order": {"agree": 3, "disagree": 0}}, "r²SCAN+rVV10 against PBEsol": {"on_each_member's_sign": {"agree": 3, "disagree": 0}, "on_each_pair's_order": {"agree": 3, "disagree": 0}, "mean_difference": -0.253, "mean_absolute_difference_as_percent_of_the_mean_size": 19.2, "mean_absolute_difference_in_changes_between_members_as_percent_of_their_mean_size": 27.2}, "RPBE against PBEsol": {"on_each_member's_sign": {"agree": 3, "disagree": 0}, "on_each_pair's_order": {"agree": 3, "disagree": 0}, "mean_difference": -0.272, "mean_absolute_difference_as_percent_of_the_mean_size": 20.6, "mean_absolute_difference_in_changes_between_members_as_percent_of_their_mean_size": 15.7}}}, {"quantity": "barrier for exchange with a surface atom, in eV", "methods_and_checks": ["Plane-wave PAW in the DFT code. Sites and paths were searched on a learned potential that was corrected to each member's first method, and were converged in every semilocal one, while any hybrid's values are single points. In an exchange the adatom takes a surface atom's place, and that atom becomes the adatom. On flat faces, mostly of metals, r²SCAN+rVV10's barriers have a median error of 26% against 87 measurements, which misses our mark of 20%. No strained, capped, alloyed or partly covered metal was among them."], "members": [{"member": "Co", "note": "Its own record lists a doubt.", "PBEsol": 0.033, "RPBE": 0.024}, {"member": "Cu", "note": "Its own record lists a doubt.", "PBEsol": 0.764, "r²SCAN+rVV10": 0.769, "RPBE": 0.817}, {"member": "Mo", "note": "Its own record lists a doubt, and the adatom is only metastable on the surface.", "PBEsol": 0.198, "r²SCAN+rVV10": 0.376, "RPBE": 0.283}], "agreement": {"margin": 0.02, "all methods": {"on_each_member's_sign": {"agree": 3, "disagree": 0}, "on_each_pair's_order": {"agree": 3, "disagree": 0}}, "RPBE against PBEsol": {"on_each_member's_sign": {"agree": 3, "disagree": 0}, "on_each_pair's_order": {"agree": 3, "disagree": 0}, "mean_difference": 0.043, "mean_absolute_difference_as_percent_of_the_mean_size": 14.8, "mean_absolute_difference_in_changes_between_members_as_percent_of_their_mean_size": 12.9}, "r²SCAN+rVV10 against PBEsol": {"on_each_member's_sign": {"agree": 2, "disagree": 0}, "on_each_pair's_order": {"agree": 1, "disagree": 0}, "mean_difference": 0.0915, "mean_absolute_difference_as_percent_of_the_mean_size": 19.0, "mean_absolute_difference_in_changes_between_members_as_percent_of_their_mean_size": 30.6}}}, {"quantity": "adsorption energy, in eV", "methods_and_checks": ["Plane-wave PAW in the DFT code. Sites and paths were searched on a learned potential that was corrected to each member's first method, and were converged in every semilocal one, while any hybrid's values are single points. An adsorption energy is from the clean slab and the free atom, and is negative where the atom binds. Against 26 measured adsorption energies of metal atoms, nearly all on metals, r²SCAN+rVV10's median error is 26% (0.53 eV; always guessing the measured median gives 15%), and it binds too strongly in 21. That misses our mark of 10%."], "members": [{"member": "Co", "note": "Its own record lists a doubt.", "PBEsol": -5.833, "r²SCAN+rVV10": -4.683, "RPBE": -4.356}, {"member": "Cu", "note": "Its own record lists a doubt.", "PBEsol": -3.985, "r²SCAN+rVV10": -4.025, "RPBE": -3.145}, {"member": "Mo", "note": "Its own record lists a doubt, and the adatom is only metastable on the surface.", "PBEsol": -6.211, "r²SCAN+rVV10": -5.052, "RPBE": -4.888}, {"member": "Ru", "note": "Its own record lists a doubt, and the adatom is only metastable on the surface. A rearranged structure has an adsorption energy of -8.06 eV in PBEsol.", "PBEsol": -7.595, "r²SCAN+rVV10": -6.649, "RPBE": -6.035}, {"member": "W", "note": "Its own record lists a doubt, and the adatom is only metastable on the surface. A rearranged structure has an adsorption energy of -8.50 eV in PBEsol.", "PBEsol": -7.681, "r²SCAN+rVV10": -6.752, "RPBE": -6.31}], "agreement": {"margin": 0.02, "all methods": {"on_each_member's_sign": {"agree": 5, "disagree": 0}, "on_each_pair's_order": {"agree": 10, "disagree": 0}}, "r²SCAN+rVV10 against PBEsol": {"on_each_member's_sign": {"agree": 5, "disagree": 0}, "on_each_pair's_order": {"agree": 10, "disagree": 0}, "mean_difference": 0.829, "mean_absolute_difference_as_percent_of_the_mean_size": 13.5, "mean_absolute_difference_in_changes_between_members_as_percent_of_their_mean_size": 28.6}, "RPBE against PBEsol": {"on_each_member's_sign": {"agree": 5, "disagree": 0}, "on_each_pair's_order": {"agree": 10, "disagree": 0}, "mean_difference": 1.31, "mean_absolute_difference_as_percent_of_the_mean_size": 21.0, "mean_absolute_difference_in_changes_between_members_as_percent_of_their_mean_size": 17.4}}}]}